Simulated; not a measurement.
{"formula": "BaPdAs", "space_group": "P-6m2", "property": "barrier to an atom's migration", "of": {"atom": "As", "mechanism": "interstitial", "path": "the easiest"}, "method": {"name": "a search for hops in the learned potential PET-MAD, which gave no path to be calculated in r²SCAN+rVV10", "program": "UPET 0.3.1 and ASE 3.30", "known_error": "For self-interstitials in our tests, plain r²SCAN was within 0.06 eV of the measured barrier in four pure metals, and 0.8 eV above it in platinum."}, "notes": ["The search ran in the learned potential PET-MAD, in a supercell of 54 atoms that repeats every 12.1 Å, with the crystal's lattice held. The interstitial and its saddles were then relaxed again in a cell of 324 atoms (20.4 Å), whose energies are given.", "Within one search, any second potential only recalculates the energies, with no atom moved, and its figures aren't given here."], "caution": "Some of these results are doubtful; see the notes after them.", "values": {"barrier_eV": null}, "structure": {"cell": {"a": 4.339, "c": 4.744}, "sites": [["Ba", "1a", 0, 0, 0], ["Pd", "1d", "1/3", "2/3", 0.5], ["As", "1f", "2/3", "1/3", 0.5]], "relaxed_in": "r²SCAN+rVV10", "starting_structure": "a calculated one from the Materials Project"}, "ground_state": {"method": "r²SCAN+rVV10", "program": "dft", "energy_above_hull_meV_per_atom": 0, "magnetic_order": "none"}, "notes_on_the_results": {"notes": ["No barrier is given, since in the learned potential PET-MAD the extra As takes a site of Pd and pushes that atom out, which would then move on in its place.", "The interstitial can rest in several forms. The lowest turned up only along one of the paths, and is at (0.33, 0.67, 0.50), with 1 Pd at 2.53 Å and 3 As at 2.62 to 2.74 Å (1 atom of Pd has moved 2.6 Å). Form A, which is 0.13 eV higher, is at (0.33, 0.67, 0.44), with 1 Pd at 2.47 Å and 3 As at 2.56 to 2.80 Å (1 atom of Pd has moved 2.3 Å). Form B, which is 0.26 eV higher, is a pair of As atoms 2.26 Å apart that share one As site. Form C, which is 0.42 eV higher, is at (0.00, 0.00, 0.50), with 3 Pd at 2.41 Å, 3 As at 2.78 Å and 2 Ba at 2.92 to 2.99 Å. Form D, which is 0.64 eV higher, is a pair of As atoms 2.32 Å apart that share one As site.", "Energies are counted from the interstitial's lowest form. The interstitial's lowest hops are one from form B to form B, in which the interstitial only turns in place, 2 atoms moving by 1.26 and 1.25 Å, with its saddle at 0.46 eV; one from form B to form B, in which the interstitial only turns in place, 2 atoms moving by 0.98 and 0.90 Å, at 0.47 eV; one from form B to form D, in which the interstitial only turns in place, 2 atoms moving by 1.08 and 1.07 Å, at 0.68 eV; one from form B to form C, in which 2 atoms move together, by 1.79 and 1.12 Å, at 0.87 eV in the smaller cell; one from form B to form D, in which 3 atoms move together, by 3.10, 1.15 and 1.12 Å, at 0.93 eV. A saddle that is given only for the smaller cell couldn't be followed into the larger. Of 30 candidate hops, 18 were followed to a saddle, and 10 of those proved to be several hops in a row. The search dropped 9 of the 30 beforehand, for lying over about 5 eV halfway or for sliding to another resting place.", "As the potential relaxes them, without DFT, the hops that it followed to a saddle cross the crystal in the ab plane at 0.87 eV, which fails a check and may be far off. That figure doesn't count as a value. Every barrier, place, length and energy here, but the perfect crystal's, comes from structures that the learned potential relaxed and DFT didn't."]}, "run_times": {"this_property": ["The learned potential PET-MAD, relaxations and nudged elastic bands for an interstitial's hops, then single points of the smaller cell in PET-OMat (55 atoms, at least 18 paths, minima and saddles relaxed again with 325 atoms): 40 min on 16 vCPUs (AMD EPYC)."]}}